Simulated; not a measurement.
{"formula": "Ti4V4Mo3", "space_group": "C2/m", "property": "Bader charges", "method": {"name": "r²SCAN, with Bader's analysis of the density", "program": "our DFT code", "known_error": "In our tests on over 100 crystals, our DFT code's and VASP's mean charges of an element differed by 0.01 e in the median, and by about 0.3 e at most, in perchlorates, where our DFT code's match a calculation with all the electrons."}, "notes": ["Sites are numbered by element in the order of the structure's list, and are given only where an element's atoms differ by 0.05 e or more.", "A Bader charge is not an oxidation state: in a salt it's usually smaller, and in an alloy it also counts how the atoms share the space.", "Our own script averages the atoms' charges, and gives any maximum of the density on a bond between two like atoms of a non-metal or metalloid to those atoms.", "Electrons between the atoms, as in an electride, count as an atom's unless the density has a maximum there.", "The remaining notes are on the crystal's structure and ground state.", "r²SCAN can give a metal moments that are too large, or that the real one lacks, and can choose the wrong order."], "structure": {"cell": {"a": 27.621, "b": 4.377, "c": 2.786, "beta": 92.19}, "sites": [["Ti", "4i", 0.0894, 0, 0.7323], ["Ti", "4i", 0.2746, 0, 0.2153], ["V", "4i", 0.1789, 0, 0.3874], ["V", "4i", 0.4559, 0, 0.685], ["Mo", "2a", 0, 0, 0], ["Mo", "4i", 0.3657, 0, 0.9132]], "relaxed_in": "r²SCAN", "starting_structure": "a calculated one from the Alexandria database"}, "values": {"mean_charges_e": {"Ti": 0.85, "V": 0.06, "Mo": -1.21}, "charges_of_unlike_sites_e": {"Ti1": 1.03, "Ti2": 0.67, "V1": -0.19, "V2": 0.32, "Mo1": -1.14, "Mo2": -1.25}, "mean_basin_volumes_Å3": {"Ti": 12.0, "V": 14.4, "Mo": 21.0}}, "ground_state": {"method": "r²SCAN", "program": "our DFT code", "energy_above_hull_meV_per_atom": 44, "magnetic_order": "antiferromagnetic"}, "run_times": {"this_property": ["Our DFT code, r²SCAN single point with Bader charges (22 atoms, 324 k-points, spin-polarised): 3.8 min on 16 vCPUs (AMD EPYC)."]}}